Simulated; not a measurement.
{"formula": "NaVS2", "space_group": "R3m", "property": "surface energy and work function", "of": {"face": "(1 0 -1 1)", "terminations": ["S, with V at 1.19 Å beneath it as cut", "S, with Na at 0.73 Å and V at 1.19 Å beneath it as cut"]}, "method": {"name": "r²SCAN on a slab", "program": "dft", "known_error": "In our r²SCAN tests on four faces of Fe and Ni, work functions were 0.25 to 1.0 eV too low, and Fe's mean surface energy matched measurement; other magnets' are untested."}, "notes": ["The slab was started in the crystal's magnetic order, and no other was tried at the face.", "The surface stress is rough: in our test on one face of a metal, it went from 0.8 to 1.9 N/m with the mesh and the thickness.", "The moments are sizes, for each element's outermost atoms, however deep those lie. Each is within a sphere whose radius is about 0.4 of its atom's shortest bond, so a change in that bond at the face changes the value by that alone.", "The cut breaks 12.6 Na–S (2.83 to 2.87 Å) and 8.4 V–S (2.48 Å) bonds per nm², for the two new faces together.", "The slab's two sides differ, so its energy and stress are their means, and any pair of numbers is in the order of the terminations.", "The slab is bare and stoichiometric. A learned potential (PET-OMat) chose its cut and starting positions, from which r²SCAN relaxed it, with its middle held. A reconstruction may have been missed, and no other thickness was tried.", "The remaining notes are on the crystal's structure and ground state.", "A real form can lie above another if it is made at high pressure or temperature. DFT can also misrank two forms, as r²SCAN puts rutile above anatase, and hcp Co above bcc.", "r²SCAN can choose the wrong magnetic order, or give one to a crystal that really has none."], "caution": "The crystal's structure or ground state is in some doubt; see the notes after the results.", "values": {"mean_surface_energy_J_per_m2": 0.57, "work_function_eV": [5.11, 3.88], "mean_tensile_surface_stress_averaged_over_directions_N_per_m": 0.0, "outer_atoms_move_out_from_slab_middle_A": [{"S": -0.16}, {"S": -0.22}], "moment_within_spheres_of_topmost_atoms_μB": [{"V": 1.36}, {"V": 1.54}], "their_moment_within_spheres_in_the_crystal_μB": [{"V": 1.71}, {"V": 1.71}]}, "structure": {"cell": {"a": 3.543, "c": 20.115}, "sites": [["Na", "3a", 0, 0, 0], ["V", "3a", 0, 0, 0.1681], ["S", "3a", 0, 0, 0.5693], ["S", "3a", 0, 0, 0.7665]], "relaxed_in": "r²SCAN", "starting_structure": "a calculated one from the Materials Project", "slab": {"atoms": 16, "thickness_A": 12.3, "surface_cell": {"a": 3.51, "b": 7.01, "gamma": 75.5}}}, "ground_state": {"method": "r²SCAN", "program": "dft", "energy_above_hull_meV_per_atom": 20, "magnetic_order": "antiferromagnetic", "kind_of_order_is_decided_in_this_method": false}, "notes_on_the_results": {"notes": ["Another cut of this face gives 0.67 J/m², as the mean of its two sides.", "The remaining notes are on the crystal's structure and ground state.", "The crystal lies 20 meV per atom above another structure of this formula, one from the Materials Project in space group R-3m.", "The magnetic order is undecided, since the lowest states are too close to rank with confidence.", "In its magnetic order, a distortion strains the crystal by up to 1.0% and shifts atoms by up to 0.03 Å, which is averaged out in the structure that is given.", "Calculated moments can open a gap as narrow as this crystal's in one that is really a metal, as r²SCAN's do in TaSe₂, though a real gap may also be wider."]}, "run_times": {"this_property": ["The learned potential PET-OMat, first guess at the structure, which DFT may not use (16 atoms): 10 s on 4 vCPUs (AMD EPYC).", "The learned potential PET-OMat, screening and relaxations of candidate slabs, 4 runs: from 36 s (at most 96 atoms, 1 face) to 2.5 min (at most 96 atoms, 10 faces) on 16 vCPUs (Intel Xeon), summing to 5.9 min.", "r²SCAN relaxation in a fixed cell, 4 runs (spin-polarised, cell with vacuum, 5 steps): from 54 s (16 atoms, 66 k-points) to 4.2 min (48 atoms, 33 k-points) on 16 vCPUs, summing to 8.0 min.", "r²SCAN single point, 7 runs (spin-polarised): from 47 s (16 atoms, 128 k-points, cell with vacuum) to 3.4 min (16 atoms, 896 k-points) on 16 vCPUs, summing to 13 min.", "r²SCAN single point with band energies (32 atoms, 80 k-points, bands at 23 k-points, spin-polarised, cell with vacuum): 2.0 min on 16 vCPUs (AMD EPYC).", "Together these used 7.7 vCPU-hours.", "These runs were for 4 cuts of its faces together."]}}